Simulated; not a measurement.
{"step": "Al(N(CH3)2)2* → Al(N(CH3)2)* + N(CH3)2*", "face": "η₂-CuAl(001)", "about": "Part of a network of reactions for the thermal atomic layer deposition of CuAl on itself. The slab was cut from the crystal at rev-vdW-DF2's lattice (a = 12.064, b = 4.085, c = 6.914 Å), and is 11.3 Å thick, with its lowest 70% of atoms held and Al and Cu outermost. That cell is monoclinic, with β = 124.9°. In rev-vdW-DF2 it had the lowest surface energy of 43 endings of 6 low-index faces that aren't polar, each in its smallest cell, at chemical potentials midway between those of the film's equilibria with its two neighbouring solids. In rev-vdW-DF2's tests of this slab with Cl, CO and an adatom, a finer k-mesh than the energies' moved an energy of adsorption by up to 0.02 eV (1.6%), a wider cell (where the site was the same) by 0.01 eV (1.1%), and more held layers by 0.05 eV (3.6%), where the percentages are of those energies' mean size. The film is taken to be this form of the crystal, though it may grow in another, or be amorphous.", "method": "Plane-wave PAW DFT in our DFT code. rev-vdW-DF2 made the structures and vibrations, from starts that learned potentials proposed, and r²SCAN+rVV10, optB88-vdW and RPBE are single points on those structures. optB88-vdW is close kin to rev-vdW-DF2, so their agreement shows little, and RPBE has no dispersion, so it binds large fragments too weakly. A star marks what is adsorbed. Each fragment is alone in its cell on a clean face, where a film that grows is crowded and rough. Energies are electronic, with no zero-point energy unless they say so. The slab is Al60Cu55, with its lowest 80 atoms held, in a cell of 1.23 nm² by 27.5 Å, with a dipole correction. Its k-mesh is 2×2 shifted for structures and 3×3 shifted for energies, which are extrapolated from a Gaussian smearing of 0.2 eV. Each energy had a search for lower electronic states. rev-vdW-DF2's also tested for a magnet, and the other methods have spin only where it found one. Wavenumbers are with the slab held still, so by the reduced mass the stretch of a bond to one of its atoms is too low, by up to about half where that atom is much the lighter. Reactants and products are each at their lowest found, and apart, from runs that aren't among those timed here. Atoms count as bonded within 1.22 times the sum of their covalent radii plus 0.1 Å, and hollows of different stacking aren't told apart.", "search": "The learned potential PET-MAD began 18 scans and 40 guesses with the bonds half made, and refined the lowest, which it also tried at 24 other places. Another learned potential climbed from 32 copies of the lowest tops. DFT tried 3 of the lowest paths, and a lower one may exist. Moves between sites and conformers are taken to be faster than the step. One calculator jumped between all these structures, which is the likely cause of any warning on its trajectory's energy.", "known_errors": ["Against 15 barriers of small molecules on Ru, Rh, Ir and NiAl, derived from measurements (three are those of functionals that match molecular beams, one of them RPBE), the mean absolute error was 0.41 eV (46% of the mean size) in rev-vdW-DF2, 0.50 (55%) in r²SCAN+rVV10, 0.35 (39%) in optB88-vdW and 0.16 (18%) in RPBE. On average rev-vdW-DF2 put the 7 from the gas 0.56 eV (77%) too low, the 5 splittings on the surface 0.29 eV (31%) too low and the 3 recombinations 0.28 eV (22%) too high. In rev-vdW-DF2, 29 differences between them of over 0.2 eV (0.87 on average) were 58% off, and 86% had the right sign. So rev-vdW-DF2 missed our pass mark (0.2 eV and 25%, with differences under 50% off and 85% right in sign). RPBE met it. Trends between faces are barely tested. No measured case had a halogen, a precursor or a large ligand, or was on Mo or a silicide.", "In all 26 whole reactions that were checked against tabulated enthalpies (of metal halides, carbonyls and RuO₄), all four methods put the way from the gaseous precursor to the film too far uphill, by a mean 1.6 to 1.9 eV a molecule (47% to 57% of the mean size). Their spread doesn't show this error, and how it's shared among the steps is unknown.", "A random 162 steps were searched again on PET-MAD alone, about three times as hard and from another seed. In rev-vdW-DF2 its top was over 0.1 eV lower (about 14% of a typical barrier) in 24, and that much higher in 11. Only 10 of the lower ones were converged saddles that lead to the products, and those were at most 0.5 eV lower.", "As a test of the program alone, VASP made r²SCAN+rVV10 single points on the same structures for 1099 steps of smaller fragments without spin. Its barriers differed from our DFT code's by a mean 0.004 eV (0.6% of their mean size), and by at most 0.03."], "outcome": "The top is a saddle that was converged on DFT's forces, with a negative curvature along its mode. DFT relaxations from its two sides gave the structures before and after it. Those could stop at 0.05 eV/Å, so either may be a shelf and no true minimum.", "top_above_the_reactants_eV": {"rev-vdW-DF2": 1.24, "r²SCAN+rVV10": 1.43, "optB88-vdW": 1.23, "RPBE": 1.12, "range": "0.31 eV, 25% of their mean size (0.20 eV without RPBE)"}, "reaction_energy_eV": {"rev-vdW-DF2": 0.45, "r²SCAN+rVV10": 0.63, "optB88-vdW": 0.42, "RPBE": 0.38, "range": "0.25 eV, 53% of their mean size (0.21 eV without RPBE)", "signs": "agree"}, "rates": {"about": "By transition-state theory, at kT/h over the highest in free energy of the top and the two sides, with no tunnelling, diffusion or count of equivalent paths. Where two fragments meet, a constant is per site, and is to be multiplied by both coverages. The adsorbate's atoms vibrate harmonically on a rigid slab, with imaginary modes and those under 50 cm⁻¹ raised to that, which understates the entropy of what is loosely bound.", "°C": [200, 300, 400], "forward": {"rev-vdW-DF2_zero_point_change_to_the_top_eV": -0.07, "rev-vdW-DF2_prefactor_over_the_top_at_300_°C_per_s": "2.3e+13", "log10_rate_constant_per_s": {"rev-vdW-DF2": [0.7, 3.0, 4.6], "r²SCAN+rVV10": [-1.2, 1.4, 3.2], "optB88-vdW": [0.9, 3.1, 4.7], "RPBE": [2.1, 4.1, 5.5], "range": [3.3, 2.7, 2.3], "range_without_RPBE": [2.1, 1.7, 1.5]}}, "backward": {"rev-vdW-DF2_zero_point_change_to_the_top_eV": -0.03, "rev-vdW-DF2_prefactor_over_the_top_at_300_°C_per_s": "7.4e+12", "log10_rate_constant_per_s": {"rev-vdW-DF2": [4.8, 6.2, 7.2], "r²SCAN+rVV10": [4.7, 6.2, 7.2], "optB88-vdW": [4.5, 6.0, 7.1], "RPBE": [5.3, 6.7, 7.6], "range": [0.8, 0.7, 0.5], "range_without_RPBE": [0.3, 0.2, 0.1]}}}, "in_rev-vdW-DF2": {"apart": {"Al(N(CH3)2)2*": "Al to 3 Al and 2 Cu; N to 1 Al (×2)", "Al(N(CH3)2)*": "Al to 3 Al and 2 Cu; N to 1 Al", "N(CH3)2*": "N to 2 Al"}, "along_the_path": {"before": {"eV_against_the_top_on_the_structures_mesh": -1.24, "parting_Al1–N6_Å": 1.95, "bonded": "Al to 3 Al and 2 Cu; N to 1 Al (×2)"}, "top": {"eV_against_the_top_on_the_structures_mesh": 0.0, "parting_Al1–N6_Å": 3.27, "bonded": "Al to 3 Al and 2 Cu; N to 1 Al (×2)"}, "after": {"eV_against_the_top_on_the_structures_mesh": -0.11, "parting_Al1–N6_Å": 3.71, "bonded": "Al to 3 Al and 2 Cu; N to 1 Al and 1 Cu; N to 1 Al"}}, "at_the_top": {"bonds_to_the_slab_Å": {"Al1–Al(s)": [2.56, 2.66, 2.73], "Al1–Cu(s)": [2.69, 2.71], "N6–Al(s)": [1.89], "N15–Al(s)": [2.02]}, "own_bonds_Å": {"C2–N6": 1.46, "N6–C7": 1.45, "Al1–N15": 1.97, "C11–N15": 1.48, "N15–C16": 1.48}, "bader_charge_e": -1.09, "bader_charges_e": {"Al1": 0.58, "C2": 0.33, "N6": -1.31, "C7": 0.34, "C11": 0.29, "N15": -1.52, "C16": 0.29}, "work_function_eV": {"clean": 4.09, "with_it": 3.55}, "d_band_centre_of_the_bonded_atoms_when_clean_eV": -3.68, "largest_move_of_a_slab_atom_Å": 0.53, "wavenumbers_cm-1": "67i 87 95 106 110 143 147 186 203 221 228 236 251 256 269 284 295 326 425 488 505 893 927 1019 1031 1063 1076 1096 1105 1132 1136 1204 1210 1373 1378 1393 1404 1405 1420 1424 1429 1431 1441 1446 1447 2840 2850 2888 2892 2896 2897 2917 2947 2953 2967 2982 2993", "structure_Å": "Al1 0.00 0.00 1.46; C2 -1.22 2.95 3.04; H3 -1.03 2.20 3.83; H4 -1.65 3.85 3.52; H5 -0.25 3.23 2.59; N6 -2.12 2.43 2.02; C7 -3.38 2.04 2.62; H8 -3.81 2.86 3.22; H9 -4.12 1.77 1.85; H10 -3.26 1.16 3.29; C11 2.44 0.54 2.97; H12 3.53 0.34 3.07; H13 1.99 0.49 3.98; H14 2.31 1.55 2.57; N15 1.81 -0.46 2.08; C16 1.96 -1.79 2.69; H17 1.58 -1.79 3.73; H18 3.03 -2.08 2.72; H19 1.40 -2.54 2.12; Cu(s) 0.03 0.20 -1.23; Al(s) -1.52 1.95 0.29; Al(s) 2.30 -0.23 0.13; Cu(s) 1.04 2.06 0.04; Al(s) -1.26 -1.87 0.26"}}, "run_times": ["a search for a fragment's poses with the learned potential PET-MAD (134 atoms): 1,312 s on 16 vCPUs (AMD EPYC).", "a search for a step's saddles with the learned potential PET-MAD (134 atoms): 1,445 s on 16 vCPUs (AMD EPYC).", "rev-vdW-DF2 search for a saddle and its ends in our DFT code, with the learned potential PET-MAD choosing the steps (134 atoms): 1,880 s on 16 vCPUs (AMD EPYC).", "rev-vdW-DF2 relaxation of a slab in our DFT code (115 atoms): 109 s on 16 vCPUs (Intel Xeon).", "rev-vdW-DF2 single point on a slab in our DFT code, with a search for lower electronic states, 3 runs (115 to 134 atoms): 61 to 707 s each on 16 vCPUs (Intel Xeon).", "r²SCAN+rVV10 single point on a slab in our DFT code, with a search for lower electronic states, 2 runs (115 to 134 atoms): 171 to 271 s each on 16 vCPUs (AMD EPYC).", "optB88-vdW single point on a slab in our DFT code, with a search for lower electronic states, 2 runs (115 to 134 atoms): 91 to 266 s each on 16 vCPUs (AMD EPYC, Intel Xeon).", "RPBE single point on a slab in our DFT code, with a search for lower electronic states, 2 runs (115 to 134 atoms): 43 to 156 s each on 16 vCPUs (AMD EPYC, Intel Xeon).", "searches for saddles and their ends with a learned potential, and not DFT (134 atoms): 41 s on one shared H100.", "rev-vdW-DF2 force constants of an adsorbate by finite differences in our DFT code, 4 runs (134 atoms): 895 to 1,494 s each on 16 vCPUs (Intel Xeon)."]}